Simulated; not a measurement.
{"compound": "Cu2(C6H10)2(C2O4)", "formula": "C14H20Cu2O4", "g_per_mol": 379.4, "ligands_with_charges_guessed_from_their_bond_lengths": {"C6H10": "CCC#CCC, bound by 2 C", "C2O4": "O=C([O-])C(=O)[O-], bound by 4 O to 2 metal atoms"}, "crystal": "The start is a measured structure (at 133 K, Köhler et al., 2003, doi:10.1021/om0303653; COD 4062217). As it's used here, it's in P2_1/c and is made of molecules, with 2 C14H20Cu2O4 in a primitive cell.", "method": "Plane-wave PAW DFT in VASP 6.6.1, at 520 eV, without spin–orbit coupling. rev-vdW-DF2 relaxed the crystal, with its cell and in its starting symmetry unless a mode at Γ proved clearly unstable, and the free molecule. r²SCAN-D4, r²SCAN+rVV10 and, in all but the dearest crystals, PBE0-D4 are single points on those structures. The compound is taken to stay this crystal and to evaporate whole: melting, other crystal forms, the loss of a ligand and decomposition weren't calculated, so a value doesn't show that it can be sublimed. Each molecule is in a cube that keeps it over 9 Å from its images, with a dipole correction. The crystal's k-mesh is 3×2×1 for its energies, in a primitive cell of 5.5×9.1×15.6 Å. PBE0's exact exchange is cut off at 7 Å in both phases. No larger or smaller molecule was tried in the vapour. Every method shares rev-vdW-DF2's harmonic vibrations. The crystal has no thermal expansion or disorder, which overstates the entropy of sublimation and the pressure. The gas is ideal, with one conformer and any mirror image. Above its melting point the real pressure is the liquid's, which is lower. The vibrations come from finite differences, of 0.015 Å in the gas and 0.015 Å in the crystal, in a cell of 160 atoms at one k-point, with Phonopy and no dipole–dipole correction. Imaginary modes count as real, and none as under 8 cm⁻¹. By our own approximation, each group that can turn has a weak further spring, so that its entropy tends to a free rotor's and doesn't grow without limit.", "known_errors": ["In a check against measurements, rev-vdW-DF2 met our marks for enthalpies and temperatures, but missed our mark for changes between like compounds. They're mostly halides, carbonyls, cyclopentadienyls and β-diketonates, with no amide or alkoxide. Some vibrations, single points and gases' shapes were redone after its first scores.", "On 69 measured crystals the enthalpy's mean error was 13% in rev-vdW-DF2, 13% in r²SCAN-D4, 19% in r²SCAN+rVV10 and 11% in PBE0-D4, with biases of +8%, +3%, +17% and +3%. Part of that is the measurements', as two of one compound differ by 13% on average, in the 39 that have several. In rev-vdW-DF2 the change between 92 like pairs was off by 14 kJ/mol (81% of its mean size), with the right sign in 40 of the 53 changes of 10 kJ/mol or more.", "On 29, the kelvins at which a measured pressure is reached were off by 8%, 12%, 8% and 12%, in that order of methods, and the pressures by a mean 1.0, 1.6, 1.0 and 1.7 powers of ten. For the 16 metal-organics, hypothetical packings included, log10 of the calculated pressure over the measured one averaged +1.2, +1.9, +0.1 and +2.4, and 9 M(acac)3's entropies of sublimation were 12 to 20% too high, which r²SCAN+rVV10's high enthalpies offset.", "Hypothetical packings were off by 24% in 25 enthalpies and 15% in 6 temperatures, in rev-vdW-DF2. The worst temperature, ZrBr4's, was off by -44%.", "A second DFT program, our DFT code, repeated 44 early crystals' static energies on the same structures. It differed by a mean 1.5% in r²SCAN+rVV10, but was always lower in rev-vdW-DF2: by 4 to 7% for compounds with carbon, and by up to 18% for halides.", "In small crystals, 680 eV (six tested) or finer grids (five) moved the static energies by 0.6% at most. Another 3 Å on the least vacuum and the mesh's least repeat (eleven) moved them by up to 0.3%, or 2% in SbI3. A larger cell for the vibrations moved six crystals' entropies by up to 1.6%, and their lowest optical modes by up to 7%, but in 39 whose first cell had forces of over 0.04 eV/Å it moved the entropy by up to 6%, and in 17 of those a low mode by 10 to 58%. ", "For a random 30 early molecules of over 35 atoms, a longer search of the gas's shapes, from another seed, gained at most 0.6 kJ/mol (0.3% of the static energy). "], "spin": {"net_unpaired_electrons": "0", "about": "No other spin of the crystal's own molecule was calculated."}, "sublimation": [{"change": "Cu2(C6H10)2(C2O4), crystal → Cu2(C6H10)2(C2O4), gas", "static_energy_kJ_per_mol": {"rev-vdW-DF2": 174.5, "r²SCAN-D4": 173.9, "r²SCAN+rVV10": 190.0, "PBE0-D4": 164.8, "range": "25.2 kJ/mol, 14% of their mean size"}, "enthalpy_at_298_K_kJ_per_mol": {"rev-vdW-DF2": 170.7, "r²SCAN-D4": 170.1, "r²SCAN+rVV10": 186.2, "PBE0-D4": 160.9, "range": "25.3 kJ/mol, 15% of their mean size"}, "entropy_at_298_K_and_1_bar_J_per_mol_K": 303, "zero_point_change_kJ_per_mol": -4.7}], "vapour_pressure_over_the_crystal": {"°C": [25, 150, 200, 250], "log10_Pa": {"r²SCAN-D4": [-9.0, -0.2, 2.0], "r²SCAN+rVV10": [-11.8, -2.2, 0.2, 2.1], "PBE0-D4": [-7.4, 0.9, 3.0, 4.6]}, "K_at_which_it_is_133_Pa_(1_Torr)": {"rev-vdW-DF2": 479, "r²SCAN-D4": 477, "r²SCAN+rVV10": 523, "PBE0-D4": 451, "range": "72 K, 15% of their mean size"}}, "parts_of_the_first_static_energy_kJ_per_mol": {"parting_the_rigid_molecules_in_rev-vdW-DF2": 183.1, "their_relaxing_in_the_gas_in_rev-vdW-DF2": -8.6, "the_D4_term_of_r²SCAN-D4": 88.2, "the_D4_term_of_PBE0-D4": 159.2}, "in_rev-vdW-DF2": {"mean_bonds_Å": {"measured": {"Cu–O": 1.989, "Cu–C": 1.956}, "relaxed_crystal": {"Cu–O": 1.993, "Cu–C": 1.938}, "gas": {"Cu–O": 1.981, "Cu–C": 1.932}}, "crystal": {"density_g_per_cm3": 1.683, "short_contacts_between_molecules_Å": {"C···C": 3.2, "H···H": 2.2, "O···H": 2.58, "Cu···Cu": 3.15}, "lowest_optical_modes_at_Γ_cm-1": "38 39 47 52 52 58 62 62 63 65 71 77", "space_group": "P2_1/c", "hall_symbol": "-P 2ybc", "cell_Å_and_degrees": [9.081, 5.539, 15.566, 90.0, 107.013, 90.0], "fractional_sites": "Cu 0.6355 0.1122 0.0771; O 0.6510 0.3329 0.9785; O 0.4669 0.3279 0.0878; C 0.5526 0.5013 0.9688; C 0.7837 0.8524 0.1089; C 0.7013 0.8472 0.1615; C 0.0030 0.5736 0.1176; C 0.7375 0.5500 0.2851; C 0.9046 0.7845 0.0678; C 0.6451 0.7672 0.2365; H 0.1016 0.5444 0.0912; H 0.9337 0.4071 0.1090; H 0.0480 0.6119 0.1900; H 0.7003 0.5014 0.3443; H 0.8612 0.5931 0.3075; H 0.7210 0.3925 0.2400; H 0.9779 0.9430 0.0673; H 0.8498 0.7375 0.9966; H 0.5216 0.7219 0.2107; H 0.6526 0.9173 0.2842"}, "gas": {"Cu2(C6H10)2(C2O4)": {"search": "The learned potential OrbMol-v2 relaxed 56 shaken starts, with any groups turned, and no other isomer tried. DFT relaxed the shape that it has in the crystal's start, and the potential's lowest. The second ended lower, by 5.0 kJ/mol.", "ligand_atoms_at_bonding_distance": "Cu has 2 C and 2 O (×2)", "dipole_D": 0.18, "symmetry_within_0.3_Å": {"symmetry_number": 1, "is_chiral": true}, "lowest_modes_cm-1": "18 21 30 36 37 42 45 49 50 72 92 107", "structure_Å": "Cu -1.447 -0.601 2.052; Cu 1.602 0.613 -1.927; O -0.335 -1.572 0.731; O -0.840 1.052 1.144; O 1.005 -1.040 -1.011; O 0.492 1.584 -0.604; C 0.228 -0.748 -0.052; C -0.065 0.760 0.183; C -2.659 -0.427 3.546; C -2.427 -1.648 3.346; C 2.802 0.432 -3.430; C 2.550 1.652 -3.251; C -3.896 1.709 3.078; C -2.846 -3.825 2.164; C 2.261 -1.838 -4.362; C 2.937 3.862 -2.120; C -3.225 0.806 4.124; C -2.478 -3.117 3.476; C 3.346 -0.809 -4.015; C 2.572 3.118 -3.413; H -4.307 2.608 3.558; H -4.719 1.179 2.576; H -3.169 2.019 2.314; H -3.832 -3.495 1.806; H -2.879 -4.914 2.316; H -2.103 -3.602 1.385; H 1.705 -2.130 -3.460; H 1.547 -1.423 -5.088; H 2.717 -2.738 -4.800; H 2.946 4.948 -2.295; H 2.207 3.641 -1.329; H 3.933 3.561 -1.765; H -2.419 1.366 4.628; H -3.950 0.520 4.907; H -3.209 -3.368 4.267; H -1.497 -3.479 3.826; H 3.925 -0.540 -4.917; H 4.060 -1.255 -3.302; H 3.289 3.367 -4.216; H 1.579 3.452 -3.760"}}}, "run_times": ["r²SCAN single point on a molecule, to choose its spin, in VASP (40 atoms): 60 s on 16 vCPUs (AMD EPYC).", "rev-vdW-DF2 relaxation of a crystal and its cell in VASP (80 atoms): 598 s on 16 vCPUs (AMD EPYC).", "rev-vdW-DF2 force constants of a crystal by finite differences in VASP, 2 runs (160 atoms): 3,277 to 3,934 s each on 16 vCPUs (AMD EPYC).", "phonons and free energies from the force constants, in Phonopy (80 atoms): 4 s on 4 vCPUs (AMD EPYC).", "single points on a crystal, up to r²SCAN+rVV10, in VASP (80 atoms): 326 s on 16 vCPUs (AMD EPYC).", "single points on a crystal, up to PBE0, in VASP (80 atoms): 2,036 s on 16 vCPUs (AMD EPYC).", "rev-vdW-DF2 single point on a molecule in its crystal's shape, in VASP (40 atoms): 161 s on 16 vCPUs (AMD EPYC).", "a search of a molecule's shapes, with the learned potential OrbMol-v2 (40 atoms): 203 s on 8 vCPUs (AMD EPYC).", "rev-vdW-DF2 relaxation of a molecule in VASP, 2 runs (40 atoms): 1,661 to 1,859 s each on 16 vCPUs (AMD EPYC, Intel Xeon).", "rev-vdW-DF2 force constants of a molecule by finite differences in VASP, 6 runs (40 atoms): 2,748 to 3,401 s each on 16 vCPUs (AMD EPYC, Intel Xeon).", "single points on a molecule, up to r²SCAN+rVV10, in VASP (40 atoms): 712 s on 16 vCPUs (AMD EPYC).", "single points on a molecule, up to PBE0, in VASP (40 atoms): 382 s on 16 vCPUs (AMD EPYC)."]}